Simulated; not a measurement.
{"formula": "Y7CoS5", "space_group": "Cmcm", "property": "relaxed structure and formation energy", "method": {"name": "r²SCAN", "program": "dft", "known_error": "On magnetic metals in our tests, it missed measured formation enthalpies by 0.08 eV per atom and volumes by 2% on average. Its competing phases and elements may have used any of our builds. Put on one zero, their energies agreed within 0.13 meV per atom in nine of ten, but about one magnetic run in fifty ended in another state."}, "notes": ["A learned potential took the relaxation's first steps, and DFT finished it. No distortion of lower symmetry was looked for, except any that an order of spins or orbitals brings, so the crystal may be unstable against one.", "The hull is built from a list of measured and predicted phases of these elements, in the same method. Most of those were relaxed by a learned potential and then loosely by DFT, which in a few left the potential's cell as it was.", "In our tests the cohesive energies of 22 transition metals missed by 0.4 eV per atom on average, and a compound carries its elements' errors in proportion.", "The states at the Fermi level are averaged over about 0.1 eV.", "A label such as Y1 counts that element's sites, in the structure's order.", "Our list of phases has no other structure of this formula, so none was compared.", "r²SCAN can give a metal moments that are too large, or that the real one lacks, and can choose the wrong order."], "caution": "Some of these results are doubtful; see the notes after them.", "values": {"formation_energy_eV_per_atom": -1.766, "energy_above_hull_meV_per_atom": 5, "cohesive_energy_eV_per_atom": 5.48, "band_gap_eV": 0.0, "states_at_fermi_level_per_eV_per_atom": 0.4, "unenhanced_sommerfeld_coefficient_mJ_per_K2_per_mol_of_atoms": 0.94, "density_g_per_cm3": 4.79, "volume_Å3_per_atom": 22.43, "magnetic_order": "antiferromagnetic", "kind_of_order_is_decided_in_this_method": false, "net_moment_μB_per_formula_unit": 0.0, "dimensions_of_bonding": 3, "is_polar": false, "nearest_neighbours_Å": {"Y–S": 2.71, "Y–Co": 2.83}, "neighbours": {"Y1": "2 S at 2.79 Å and 2 Co at 2.83 Å", "Y2": "5 S (2 at 2.73, 2 at 2.76 and 1 at 2.88 Å) and 1 Co at 3.53 Å [YS₅ square pyramid]", "Y3": "3 S (1 at 2.76 and 2 at 2.80 Å), 2 Co at 2.92 Å and 1 Y at 3.35 Å", "Y4": "6 S (1 at 2.71, 4 at 2.75 and 1 at 2.76 Å) [YS₆ octahedron]", "Co": "8 Y (2 at 2.83, 4 at 2.92 and 2 at 3.53 Å)", "S1": "6 Y (4 at 2.75 and 2 at 2.88 Å)", "S2 and S3": "6 Y at 2.71 to 2.80 Å"}, "shortest_distances_of_other_pairs_Å": {"Co–Co": 3.85}, "lowest_mixture_of_other_formulas": [{"formula": "Y6S5", "space_group": "C2/m", "share_of_atoms": 0.677, "formation_energy_eV_per_atom": -2.068, "structure_is_from": "Alexandria"}, {"formula": "Y2CoS", "space_group": "Cmcm", "share_of_atoms": 0.308, "formation_energy_eV_per_atom": -1.203, "structure_is_from": "Alexandria"}, {"formula": "Y", "share_of_atoms": 0.015}], "energy_above_that_mixture_meV_per_atom": 5}, "structure": {"cell": {"a": 3.848, "b": 12.88, "c": 23.532}, "sites": [["Y", "4c", 0, 0.4642, 0.25], ["Y", "8f", 0, 0.0901, 0.612], ["Y", "8f", 0, 0.1929, 0.1789], ["Y", "8f", 0, 0.3626, 0.5363], ["Co", "4c", 0, 0.8027, 0.25], ["S", "4a", 0, 0, 0], ["S", "8f", 0, 0.2757, 0.0708], ["S", "8f", 0, 0.4493, 0.6411]], "relaxed_in": "r²SCAN", "before_relaxation": {"source": "a calculated one from the Alexandria database", "space_group": "Cmcm", "cell": {"a": 3.834, "b": 12.902, "c": 23.528}, "sites": [["Y", "4c", 0, 0.4567, 0.25], ["Y", "8f", 0, 0.0892, 0.6122], ["Y", "8f", 0, 0.1976, 0.1796], ["Y", "8f", 0, 0.3611, 0.5367], ["Co", "4c", 0, 0.8065, 0.25], ["S", "4a", 0, 0, 0], ["S", "8f", 0, 0.2768, 0.0712], ["S", "8f", 0, 0.4471, 0.6424]]}}, "notes_on_the_results": {"notes": ["Through its 2 to 6 S, each Y shares edges with 0 to 12 Y, and corners with 6 to 10 Y (Y–S–Y 85 to 180°). That count leaves out Co.", "The formation energy is relative to hcp Y (ferromagnetic in r²SCAN, unlike the real metal; the moments lower that metal by about 40 meV per Y atom), ferromagnetic fcc Co (lower in r²SCAN than its usual form) and orthorhombic S₈.", "The relaxed crystal is itself among the listed phases, one from Alexandria.", "The magnetic order is undecided, since the lowest states are too close to rank with confidence."]}, "run_times": {"relaxation_and_ground_state": ["The learned potential PET-OMat, first guess at the structure, which DFT may not use (26 atoms): 14 s on 4 vCPUs (Intel Xeon).", "r²SCAN single point (26 atoms, 20 k-points, spin-polarised): 37 s on 4 vCPUs (AMD EPYC).", "r²SCAN single point, 20 runs: from 13 s (26 atoms, 80 k-points, light settings) to 4.0 min (104 atoms, 45 k-points, spin-polarised, light settings) on 16 vCPUs, summing to 23 min.", "r²SCAN relaxation (26 atoms, 80 k-points, spin-polarised, 6 steps): 81 s on 16 vCPUs (AMD EPYC).", "r²SCAN single point with band energies (52 atoms, 108 k-points, bands at 70 k-points, spin-polarised): 5.9 min on 16 vCPUs (Intel Xeon).", "Together these used 8.2 vCPU-hours."]}}